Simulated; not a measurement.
{"material": "amorphous Si₆₅H₂₂N₇C₆ at 2.010 g/cm³", "nominal_atomic_percent": {"C": 6.0, "H": 22.0, "N": 7.0, "Si": 65.0}, "how_its_cells_were_made": "Learned potentials (NEPs) cooled 6 melts of about 117 atoms (starting temperature 2300 to 2600 K) at 5 to 20 K/ps, at the stated density. Of several coolings of each, the amorphous one of lowest energy was annealed by the learned potential PET-MAD. The amorphous ones were 5 from NEP89 and 1 from the NEP fitted to PBEsol. VASP, in r²SCAN+rVV10 without spin, then relaxed each glass's atoms at 0 K. Springs hindered gas molecules from forming while it was hot. The density is an input. So fast a quench leaves far more dangling bonds than a real film has, and the composition may really crystallise or unmix.", "caution": "Some of these results are doubtful; see the notes after them.", "remarks": ["Some of these results are doubtful; see the notes after them."], "cell": "Number 6 of 6. One cell's values scatter about the glass's.", "atoms_in_the_cell": {"C": 7, "H": 26, "N": 8, "Si": 76}, "structure": {"method": "A learned potential's quench, last relaxed in r²SCAN+rVV10 by our DFT code.", "cubic_cell_side_angstrom": 12.487, "positions_angstrom": {"C": [[6.5, 6.27, 11.37], [7.16, 3.71, 9.21], [9.26, 1.01, 10.06], [6.31, 2.51, 9.7], [10.15, 0.89, 11.07], [6.38, 2.8, 0.77], [9.71, 1.29, 12.45]], "H": [[3.27, 3.13, 10.64], [10.25, 2.2, 0.23], [4.42, 4.91, 9.61], [0.67, 0.89, 10.63], [6.58, 6.83, 10.44], [1.14, 4.9, 10.56], [5.78, 5.46, 11.26], [12.08, 2.7, 10.96], [7.47, 5.86, 11.64], [7.52, 9.5, 11.62], [5.99, 1.86, 0.38], [7.3, 2.61, 1.34], [6.8, 1.97, 10.5], [8.66, 1.59, 12.4], [5.38, 2.87, 10.15], [5.36, 12.46, 10.39], [6.59, 3.49, 12.45], [7.49, 11.49, 2.8], [7.63, 5.03, 1.36], [9.68, 6.46, 11.16], [4.13, 7.06, 10.34], [7.93, 3.99, 9.94], [6.15, 6.93, 12.16], [6.52, 4.6, 9.1], [8.23, 1.21, 10.34], [5.64, 3.25, 1.44]], "N": [[12.13, 11.08, 10.71], [7.01, 1.99, 6.94], [7.17, 12.26, 5.18], [11.52, 0.7, 8.66], [9.16, 12.45, 7.23], [6.28, 12.29, 7.89], [9.6, 2.76, 7.69], [3.43, 0.9, 11.99]], "Si": [[4.87, 0.21, 2.73], [0.31, 3.65, 7.63], [11.96, 10.29, 7.21], [3.71, 2.43, 7.67], [7.15, 0.95, 3.86], [11.95, 11.71, 1.59], [5.76, 7.01, 3.17], [3.55, 4.79, 8.41], [0.58, 10.39, 9.38], [3.99, 9.67, 8.31], [12.46, 3.13, 4.18], [0.3, 6.69, 4.93], [0.07, 7.84, 12.19], [6.13, 10.53, 7.67], [7.99, 3.38, 7.56], [7.51, 4.67, 5.63], [8.01, 9.51, 8.7], [0.05, 10.34, 12.28], [1.29, 5.1, 9.07], [11.49, 1.2, 5.16], [3.74, 5.74, 2.96], [3.51, 8.41, 10.26], [12.46, 11.56, 5.23], [10.54, 3.66, 2.93], [5.56, 9.02, 1.64], [4.15, 6.34, 6.63], [10.15, 6.44, 7.71], [10.55, 6.56, 12.37], [5.13, 10.47, 3.46], [2.67, 11.45, 9.11], [2.22, 10.37, 0.8], [2.27, 12.02, 5.33], [9.2, 7.72, 1.47], [8.18, 7.82, 7.02], [3.19, 1.25, 4.01], [3.0, 0.14, 1.04], [9.54, 10.66, 7.23], [0.96, 5.95, 1.11], [4.17, 2.75, 5.44], [8.8, 9.38, 5.35], [0.05, 1.36, 7.41], [7.53, 0.3, 6.76], [6.36, 6.72, 5.77], [11.53, 4.59, 0.89], [7.66, 9.29, 0.61], [9.1, 5.15, 4.03], [10.6, 4.16, 7.23], [2.74, 4.23, 1.3], [3.17, 9.93, 4.61], [1.7, 6.99, 3.03], [0.02, 6.98, 8.46], [2.27, 0.57, 7.47], [7.79, 6.11, 2.38], [1.7, 2.6, 2.77], [4.13, 9.79, 12.15], [2.78, 2.57, 11.93], [5.76, 1.44, 8.23], [11.82, 0.3, 10.36], [12.05, 10.21, 3.36], [1.7, 9.31, 2.87], [4.04, 12.07, 10.96], [0.67, 8.24, 6.64], [8.59, 10.9, 1.97], [6.43, 2.66, 5.28], [9.85, 9.29, 3.2], [9.58, 1.48, 3.45], [1.09, 4.6, 5.62], [0.34, 2.82, 12.24], [9.87, 1.11, 8.33], [3.02, 8.49, 6.53], [0.82, 1.08, 1.28], [6.7, 10.54, 5.24], [1.1, 8.23, 10.12], [10.68, 5.89, 5.49], [9.92, 0.21, 1.5], [3.35, 4.83, 5.05]]}}, "density": {"method": "It's an input.", "g_per_cm3": 2.01}, "pressure": {"method": "The static pressure at that density, in r²SCAN+rVV10 by our DFT code.", "known_error": "It was within 1.5 GPa of VASP's in 19 films. It depends on the quench, and isn't a prediction of a deposited film's stress.", "gpa": -1.0}, "thermal_conductivity": {"method": "Calculated by the harmonic theory of Allen and Feldman, in r²SCAN+rVV10 without spin, by our plane-wave PAW DFT code. That relaxed the cell's atoms again at its volume, to 0.003 eV/Å, and found its force constants by perturbation theory, at 500 eV and the k-point (¼, ¼, ¼). They were interpolated to 4×4×4 wavevectors, with the long-ranged forces of the Born charges. A mode's diffusivity sums its couplings to the others by the heat flux, and we gave that sum's delta function a Gaussian's standard deviation of 1.1 meV, which is four spacings of the lower half of the modes. The modes have Bose–Einstein statistics, and the structure is frozen at every temperature. Anharmonicity, the long free paths of sound waves, any electrons' heat and a film's interfaces are left out.", "known_error": "It failed its check, and can read far too low. For 17 films of silicon nitride, silicon and carbon at room temperature, it gave a median 0.7 of the measured value, and 0.4 to 1.0 for eight in ten. It told them apart no better than one constant does. Hydrogenated silicon came out at a third of the measured value, and a bulk diamond-like carbon at under a tenth. Three carbon films read 0.8 to 1.5 at room temperature, and 0.4 to 0.9 at 100 K.", "cautions": ["Some of these results are doubtful; see the notes after them."], "at_300_k_w_per_m_k": 0.548, "along_x_y_and_z_at_300_k_w_per_m_k": [0.587, 0.62, 0.438], "by_temperature_w_per_m_k": {"100 K": 0.339, "150 K": 0.437, "200 K": 0.493, "250 K": 0.527, "300 K": 0.548, "400 K": 0.572, "500 K": 0.584, "600 K": 0.591}, "notes_on_the_results": {"cautions": ["In this cell, halving or doubling the Gaussian changes the value at 100 K by 10%."]}}, "dielectric_response": {"method": "Perturbation theory in r²SCAN+rVV10 by our DFT code, on a shifted 2×2×2 mesh, with the ions' part from the harmonic modes at Γ. One soft mode can dominate that part in a cell.", "known_error": "These weren't checked against measurements, and defect levels in a quenched cell's gap can inflate them. In 16 cells the electronic constant was a median 7% above that of a method in VASP, and the static one 11%.", "electronic_dielectric_constant": 11.0, "static_dielectric_constant": 12.3, "mean_born_charges_e": {"C": -0.54, "H": -0.26, "N": -3.22, "Si": 0.48}}, "notes_on_the_results": {"caution": ["Some or all of this glass's cells have partly unmixed, into domains about as wide as a cell. So the values can depend on the cell's size, and needn't be a uniform glass's."], "remarks": ["The cells together hold free molecules, which a real film might lose: 9 CH4."]}, "run_times": ["r²SCAN+rVV10 relaxation, perturbation theory with a field and Allen–Feldman sums in our DFT code (117 atoms): 2,156 s on 16 vCPUs (AMD EPYC)."]}